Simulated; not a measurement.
{"formula": "C12H10Co2O11S2", "space_group": "C2/c", "property": "relaxed structure and formation energy", "method": {"name": "r²SCAN+rVV10", "program": "dft", "known_error": "On molecular and organic crystals with hydrogen in our tests, none with a Hubbard U, it put 14 formation energies 0.1 eV per atom below their measured enthalpies, and made volumes 5% too small, on average. Its competing phases and elements may have used any of our builds. Put on one zero, their energies agreed within 0.13 meV per atom in nine of ten, but about one magnetic run in fifty ended in another state."}, "notes": ["The hull is built from a list of measured and predicted phases of these elements, in the same method. Most of those were relaxed by a learned potential and then loosely by DFT, which in a few left the potential's cell as it was.", "In our tests the cohesive energies of 22 transition metals missed by 0.4 eV per atom on average, and a compound carries its elements' errors in proportion.", "The formation energy leaves out zero-point energy, which matters with so much hydrogen.", "An organic compound can lie far above the hull and still keep, since its bonds change only over high barriers.", "The groups are judged by their atoms' distances, and leave out bonds to metals.", "A label such as H1 counts that element's sites, in the structure's order.", "Our list of phases has no other structure of this formula, so none was compared.", "Without a U, the gap in r²SCAN+rVV10 of a compound with moments on an open d shell can be several times too narrow.", "r²SCAN+rVV10 can choose the wrong magnetic order, or give one to a crystal that really has none."], "caution": "Some of these results are doubtful; see the notes after them.", "values": {"formation_energy_eV_per_atom": -0.675, "energy_above_hull_meV_per_atom": 159, "cohesive_energy_eV_per_atom": 5.09, "band_gap_eV": 1.55, "gap_is_direct": true, "least_direct_gap_eV": 1.55, "density_g_per_cm3": 2.26, "volume_Å3_per_atom": 10.17, "magnetic_order": "ferromagnetic", "kind_of_order_is_decided_in_this_method": false, "net_moment_μB_per_formula_unit": 6.0, "covalent_groups_of_non_metals_per_formula_unit": {"H2O": 3, "C6H2O4S": 2}, "dimensions_of_bonding": 3, "is_polar": false, "nearest_neighbours_Å": {"H–O": 0.97, "H–C": 1.08, "C–O": 1.26, "C–C": 1.38, "C–S": 1.71, "Co–O": 2.0}, "neighbours": {"Co": "6 O at 2.00 to 2.14 Å [CoO₆ octahedron, angles 83 to 100°]", "H1": "1 O at 0.97 Å, facing 1 O at 1.89 Å (O–H···O 145°)", "H2 and H3": "1 O at 0.98 to 1.00 Å, facing 1 O at 1.66 to 1.71 Å (O–H···O 159 to 170°)", "H4 and H5": "1 C at 1.08 Å", "C1 and C2": "2 O at 1.26 to 1.30 Å (124 to 126° apart) and 1 C at 1.46 to 1.47 Å", "C3 and C4": "2 C at 1.38 to 1.47 Å (128 to 129° apart) and 1 S at 1.71 Å", "C5 and C6": "1 H at 1.08 Å and 2 C at 1.38 to 1.40 Å (C–C–C 112°)", "O1": "2 H at 1.00 Å (105° apart) and 2 Co at 2.14 Å (Co–O–Co 114°)", "O2": "2 H at 0.97 and 0.98 Å (109° apart) and 1 Co at 2.07 Å", "O3 and O5": "1 C at 1.26 to 1.28 Å and 1 Co at 2.00 to 2.07 Å (C–O–Co 129 to 135°)", "O4": "1 C at 1.30 Å and 2 Co at 2.09 and 2.10 Å", "O6": "1 C at 1.26 Å", "S": "2 C at 1.71 Å (91° apart)"}, "shortest_distances_of_other_pairs_Å": {"Co–Co": 3.14}, "lowest_mixture_of_other_formulas": [{"formula": "H2O", "space_group": "R-3", "share_of_atoms": 0.405, "formation_energy_eV_per_atom": -1.067, "structure_is_from": "the Materials Project"}, {"formula": "C", "share_of_atoms": 0.257}, {"formula": "CoCO3", "space_group": "R-3c", "share_of_atoms": 0.135, "formation_energy_eV_per_atom": -1.426, "structure_is_from": "the Materials Project"}, {"formula": "CO2", "space_group": "Pa-3", "share_of_atoms": 0.122, "formation_energy_eV_per_atom": -1.384, "structure_is_from": "the Materials Project"}, {"formula": "CoS2", "space_group": "Pa-3", "share_of_atoms": 0.081, "formation_energy_eV_per_atom": -0.504, "structure_is_from": "the Materials Project"}], "energy_above_that_mixture_meV_per_atom": 159}, "measured": ["Measured at 173 K: a = 19.828 Å, b = 7.513 Å, c = 10.730 Å and β = 103.44° (Demessence et al., Inorganic Chemistry, 2007; COD 4308073). The relaxed volume is 3.1% smaller. In the measured cell, the relaxed fractional coordinates put every atom but H within 0.08 Å of its measured place, and every H within 0.22 Å. A measured place of H is often rough, above all where it was found with X-rays, which hardly see H and put it too near the atom that it is bonded to.", "Measured: volume 10.50 Å³/atom (173 K, diffraction)."], "structure": {"cell": {"a": 19.679, "b": 7.397, "c": 10.599, "beta": 102.58}, "sites": [["Co", "8f", 0.0069, 0.1764, 0.0841], ["H", "8f", 0.0302, 0.3154, 0.6449], ["H", "8f", 0.0344, 0.4396, 0.917], ["H", "8f", 0.041, 0.0637, 0.759], ["H", "8f", 0.1787, 0.4516, 0.0301], ["H", "8f", 0.1838, 0.0794, 0.9328], ["C", "8f", 0.1088, 0.3466, 0.3075], ["C", "8f", 0.1198, 0.0929, 0.6229], ["C", "8f", 0.1818, 0.3995, 0.3558], ["C", "8f", 0.1915, 0.0753, 0.6091], ["C", "8f", 0.2102, 0.4943, 0.467], ["C", "8f", 0.2171, 0.0101, 0.0131], ["O", "4e", 0, 0.0186, 0.25], ["O", "8f", 0.0136, 0.3194, 0.919], ["O", "8f", 0.0684, 0.3563, 0.3863], ["O", "8f", 0.0718, 0.023, 0.5329], ["O", "8f", 0.0919, 0.2918, 0.1924], ["O", "8f", 0.1077, 0.1723, 0.7205], ["S", "8f", 0.2438, 0.3288, 0.2759]], "relaxed_in": "r²SCAN+rVV10", "before_relaxation": {"source": "a measured one from the Crystallography Open Database", "space_group": "C2/c", "cell": {"a": 19.828, "b": 7.513, "c": 10.73, "beta": 103.44}, "sites": [["Co", "8f", 0.0054, 0.1771, 0.0856], ["H", "8f", 0.0269, 0.327, 0.63], ["H", "8f", 0.0317, 0.4229, 0.917], ["H", "8f", 0.0346, 0.049, 0.757], ["H", "8f", 0.184, 0.468, 0.019], ["H", "8f", 0.1869, 0.067, 0.948], ["C", "8f", 0.1092, 0.3453, 0.3068], ["C", "8f", 0.1201, 0.088, 0.6236], ["C", "8f", 0.1823, 0.3984, 0.3561], ["C", "8f", 0.1917, 0.0732, 0.609], ["C", "8f", 0.2112, 0.4905, 0.4661], ["C", "8f", 0.2165, 0.0079, 0.0142], ["O", "4e", 0, 0.02, 0.25], ["O", "8f", 0.0124, 0.3234, 0.9228], ["O", "8f", 0.0693, 0.3538, 0.384], ["O", "8f", 0.0717, 0.0197, 0.5338], ["O", "8f", 0.0921, 0.293, 0.1924], ["O", "8f", 0.1092, 0.1627, 0.7208], ["S", "8f", 0.2435, 0.3316, 0.2761]]}}, "notes_on_the_results": {"notes": ["DFT reaches this structure both by itself and after a learned potential has taken the relaxation's first steps. No distortion of lower symmetry was looked for, except any that an order of spins or orbitals brings, so the crystal may be unstable against one.", "Through its 6 O, Co shares an edge with 1 Co, and a corner with 1 Co (Co–O–Co 114°). That count leaves out C and S.", "The formation energy is relative to ferromagnetic fcc Co (lower in r²SCAN+rVV10 than its usual form), H₂ molecules, graphite, O₂ molecules and orthorhombic S₈.", "The relaxed crystal is itself among the listed phases, and the Materials Project or the COD lists a sample in its space group.", "The magnetic order is undecided, since the lowest states are too close to rank with confidence.", "The band gap is direct, at the zone-boundary point k = (1, 0, 0). Both edges of the gap belong to the minority spin. The valence bands are as high at the zone-boundary point k = (0.5, 0.5, 0), to within 0.01 eV. Here k is in the reciprocal axes of the conventional cell."]}, "run_times": {"relaxation_and_ground_state": ["The learned potential PET-OMat, first guess at the structure, which DFT may not use (74 atoms): 27 s on 4 vCPUs (AMD EPYC).", "r²SCAN+rVV10 single point, 21 runs: from 7 s (74 atoms, 9 k-points, light settings) to 2.1 min (148 atoms, 36 k-points, spin-polarised) on 16 vCPUs, summing to 12 min.", "r²SCAN+rVV10 relaxation, 2 runs (74 atoms, spin-polarised): 32 s (9 k-points, 8 steps) and 58 s (15 k-points, 9 steps) on 16 vCPUs (AMD EPYC).", "r²SCAN+rVV10 single point with band energies, 2 runs (74 atoms, 72 k-points, spin-polarised): 77 s (bands at 28 k-points) and 92 s (bands at 47 k-points) on 16 vCPUs (AMD EPYC).", "Together these used 4.4 vCPU-hours."]}}